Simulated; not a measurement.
{"formula": "InGaN2", "space_group": "Pmc2_1", "property": "refractive index and optical absorption", "method": {"name": "r²SCAN by independent particles, moved to HSE06's gap, without excitons, local fields, phonons or spin–orbit coupling", "program": "dft", "known_error": "In our tests on 54 crystals with direct gaps over 1.2 eV, it missed the refractive index measured below the gap by 3% on average, while Abbe numbers were about a quarter too high, and absorption near the edge was often only half the measured."}, "notes": ["The onsets share the error of HSE06's gap. In our tests on 150 semiconductors to which it gave 1 to 4 eV, HSE06 missed the measured gap by 0.3 eV on average, and was up to about 1 eV too narrow in ionic ones."], "structure": {"cell": {"a": 3.344, "b": 5.855, "c": 5.452}, "sites": [["In", "2a", 0, 0.1736, 0], ["Ga", "2b", 0.5, 0.3394, 0.499], ["N", "2a", 0, 0.1838, 0.6014], ["N", "2b", 0.5, 0.3573, 0.1423]], "relaxed_in": "r²SCAN", "starting_structure": "an ordered model of a disordered alloy, made by putting other elements into a structure from the Materials Project or the Crystallography Open Database and relaxing it with the learned potential PET-OMat"}, "values": {"refractive_index_at_long_wavelengths": 2.43, "electronic_permittivity": 5.91, "refractive_index_at_589_nm": 2.62, "refractive_index_at_589_nm_by_polarisation": {"along a": 2.55, "along b": 2.64, "along c": 2.66}, "birefringence_at_long_wavelengths": 0.025, "birefringence_at_589_nm": 0.106, "abbe_number": null, "onset_of_direct_absorption_at_1_per_μm_eV": 1.68, "onset_above_band_gap_eV": 0.09, "onset_of_direct_absorption_at_10_per_μm_eV": 2.8, "direct_absorption_at_589_nm_per_μm": 6.2, "efficiency_of_an_ideal_solar_cell_0.5_μm_thick_by_direct_absorption_percent": 28.1}, "ground_state": {"method": "r²SCAN", "program": "dft", "energy_above_hull_meV_per_atom": 33, "magnetic_order": "none"}, "notes_on_the_results": {"notes": ["Every transition is moved up by 0.74 eV, which makes the least direct gap 1.59 eV, as in HSE06. That is also its band gap.", "The transition across r²SCAN's least direct gap, at Γ, is allowed: its Kane energy 2|p|²/m is 2.80 eV, as a mean over polarisations (8.4 along a, 0.00 along b and 0.00 along c). Another strong transition lies only 0.14 eV higher, and isn't counted.", "Some polarisation reaches 1 per μm at 1.60 eV, and at 1.75 eV all of them do, a spread of 0.15 eV. By axis, it is first reached at 1.60 eV along a, 1.73 eV along b and 1.75 eV along c.", "Up to 9 eV, the mean ε₂, smoothed, has peaks of 5.9 at 6.6 eV and 6.0 at 8.7 eV.", "Light of 589 nm lies above the direct gap, so the index there is the real part of a complex one, which we haven't tested and which can change fast with the wavelength. The mean index doesn't rise from 656 nm to 486, where it is 2.68 and 2.54, so it has no Abbe number.", "Sunlight (AM1.5G) offers 25.9 mA/cm² above the band gap of 1.59 eV, of which a film 500 nm thick on a mirror, with no reflection at its front, absorbs 23.7. With only the radiative loss of a perfect absorber with that gap, a film's efficiency would be 28.1%.", "The remaining notes are on the crystal's structure and ground state.", "At its size, the gap in r²SCAN is typically 20 to 40% too narrow, by our tests, and can be under half the real one."]}, "run_times": {"this_property": ["HSE06 single point with band energies (8 atoms, 160 k-points, bands at 1 k-point): 16 s on 16 vCPUs (AMD EPYC).", "r²SCAN single point with independent-particle optics, 2 runs (8 atoms, 320 k-points): 14 s (1 k-point for the optics, 11 empty bands) and 3.4 min (24 empty bands) on 4 vCPUs (AMD EPYC).", "Together these used 19 vCPU-minutes."]}}